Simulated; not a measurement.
{"formula": "K4CdZnGe2", "space_group": "C2/m", "property": "spin–orbit splittings at the band edges", "method": {"name": "r²SCAN with spin–orbit coupling", "program": "dft", "known_error": "In our tests on 11 semiconductors with no atom heavier than tellurium, r²SCAN's split-off energies were typically 5% under the measured ones (in Carrier and Wei, arXiv:cond-mat/0403409), while its gaps are usually too narrow, and its spin splittings have had only one test against measurement (Sakano et al., arXiv:1205.3005)."}, "notes": ["The bands, and so the gap, were made self-consistent with spin–orbit coupling, with no atom moved.", "The crystal has an inversion, which with time reversal keeps every level twofold, so no band's spins are split.", "Coordinates of k are in the reciprocal axes of the conventional cell."], "caution": "The crystal's structure or ground state is in some doubt; see the notes after the results.", "structure": {"cell": {"a": 7.998, "b": 10.484, "c": 6.16, "beta": 91.17}, "sites": [["K", "8j", 0.1403, 0.3301, 0.7487], ["Cd", "2a", 0, 0, 0], ["Zn", "2c", 0, 0, 0.5], ["Ge", "4i", 0.2463, 0, 0.734]], "relaxed_in": "r²SCAN", "starting_structure": "a calculated one from the Open Quantum Materials Database"}, "values": {"r²SCAN_gap_without_the_coupling_eV": 0.37, "r²SCAN_gap_with_the_coupling_eV": 0.37, "valence_top_at": "zone-boundary point k = (0, 1, 0)", "conduction_bottom_at": "near k = (0.08, 0, −0.02)", "valence_spin_splitting_meV": 0, "valence_spin_splitting_coefficient_α_eV_Å": 0, "conduction_spin_splitting_meV": 0, "conduction_spin_splitting_coefficient_α_eV_Å": 0}, "ground_state": {"method": "r²SCAN", "program": "dft", "energy_above_hull_meV_per_atom": 2, "magnetic_order": "none"}, "notes_on_the_results": {"notes": ["Without the coupling, neither edge is a threefold level that lies clear of the other bands, so no split-off energy is given.", "The remaining notes are on the crystal's structure and ground state.", "In r²SCAN, a gap as narrow as this crystal's is often half the real one, or less."]}, "run_times": {"this_property": ["r²SCAN+SOC single point with band energies (8 atoms, 64 k-points, with a search for the band edges over many further k-points): 13 s on 16 vCPUs (AMD EPYC)."]}}